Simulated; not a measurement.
{"formula": "Ti4ZnGe7", "space_group": "I-4m2", "property": "relaxed structure and formation energy", "method": {"name": "r²SCAN", "program": "dft", "known_error": "On alloys and other crystals with few anions or none in our tests, it missed measured formation enthalpies by 0.05 eV per atom and volumes by 1.5% on average. Its competing phases and elements may have used any of our builds. Put on one zero, their energies agreed within 0.13 meV per atom in nine of ten, but about one magnetic run in fifty ended in another state."}, "notes": ["A learned potential took the relaxation's first steps, and DFT finished it. No distortion of lower symmetry was looked for, except any that an order of spins or orbitals brings, so the crystal may be unstable against one.", "The hull is built from a list of measured and predicted phases of these elements, in the same method. Most of those were relaxed by a learned potential and then loosely by DFT, which in a few left the potential's cell as it was.", "In our tests the cohesive energies of 22 transition metals missed by 0.4 eV per atom on average, and a compound carries its elements' errors in proportion.", "The states at the Fermi level are averaged over about 0.1 eV.", "A label such as Ti1 counts that element's sites, in the structure's order.", "The formation energy is relative to ω-Ti (lower in r²SCAN than its usual form), hcp Zn and diamond Ge.", "Our list of phases has no other structure of this formula, so none was compared."], "structure": {"cell": {"a": 3.657, "c": 28.493}, "sites": [["Ti", "4e", 0, 0, 0.1777], ["Ti", "4f", 0, 0.5, 0.0758], ["Zn", "2a", 0, 0, 0], ["Ge", "2b", 0, 0, 0.5], ["Ge", "2c", 0, 0.5, 0.25], ["Ge", "2d", 0, 0.5, 0.75], ["Ge", "4e", 0, 0, 0.3471], ["Ge", "4f", 0, 0.5, 0.588]], "relaxed_in": "r²SCAN", "before_relaxation": {"source": "a calculated one, made by putting other elements into a structure from the Materials Project or the Crystallography Open Database and relaxing it with the learned potential PET-OMat", "space_group": "I-4m2", "cell": {"a": 3.707, "c": 28.33}, "sites": [["Ti", "4e", 0, 0, 0.1774], ["Ti", "4f", 0, 0.5, 0.0766], ["Zn", "2a", 0, 0, 0], ["Ge", "2b", 0, 0, 0.5], ["Ge", "2c", 0, 0.5, 0.25], ["Ge", "2d", 0, 0.5, 0.75], ["Ge", "4e", 0, 0, 0.3461], ["Ge", "4f", 0, 0.5, 0.5881]]}}, "values": {"formation_energy_eV_per_atom": -0.411, "energy_above_hull_meV_per_atom": 31, "cohesive_energy_eV_per_atom": 4.36, "band_gap_eV": 0.0, "states_at_fermi_level_per_eV_per_atom": 0.37, "unenhanced_sommerfeld_coefficient_mJ_per_K2_per_mol_of_atoms": 0.86, "density_g_per_cm3": 6.67, "volume_Å3_per_atom": 15.88, "magnetic_order": "none", "dimensions_of_bonding": 3, "is_polar": false, "nearest_neighbours_Å": {"Ge–Ge": 2.59, "Zn–Ge": 2.59, "Ti–Ge": 2.61}, "neighbours": {"Ti1": "10 Ge (4 at 2.68, 4 at 2.76 and 2 at 3.14 Å) and 2 Ti at 3.43 Å", "Ti2": "8 Ge (4 at 2.61, 2 at 2.83 and 2 at 2.86 Å), 2 Zn at 2.83 Å and 2 Ti at 3.43 Å", "Zn": "8 Ge (4 at 2.59 and 4 at 3.10 Å) and 4 Ti at 2.83 Å [distorted cuboctahedron]", "Ge1": "4 Zn at 2.59 Å, 4 Ti at 2.83 Å and 4 Ge at 3.10 Å [distorted cuboctahedron]", "Ge2 and Ge3": "4 Ge at 2.59 Å and 4 Ti at 2.76 Å", "Ge4": "2 Ge at 2.60 Å and 6 Ti (4 at 2.68 and 2 at 2.86 Å)", "Ge5": "4 Ge (2 at 2.60 and 2 at 3.10 Å), 6 Ti (4 at 2.61 and 2 at 3.14 Å) and 2 Zn at 3.10 Å [distorted cuboctahedron]"}, "shortest_distances_of_other_pairs_Å": {"Zn–Zn": 3.66}, "lowest_mixture_of_other_formulas": [{"formula": "Ti5Ge4", "space_group": "Pnma", "share_of_atoms": 0.6, "formation_energy_eV_per_atom": -0.737, "structure_is_from": "the Materials Project"}, {"formula": "Ge", "share_of_atoms": 0.317}, {"formula": "Zn", "share_of_atoms": 0.083}], "energy_above_that_mixture_meV_per_atom": 31}, "notes_on_the_results": {"notes": ["No lower state came from starting with parallel or opposed spins."]}, "run_times": {"relaxation_and_ground_state": ["r²SCAN single point, 11 runs: from 9 s (12 atoms, 200 k-points, light settings) to 94 s (24 atoms, 100 k-points, spin-polarised, light settings) on 4 vCPUs, summing to 6.7 min.", "r²SCAN relaxation (12 atoms, 200 k-points, 5 steps): 31 s on 4 vCPUs (Intel Xeon Platinum 8375C).", "r²SCAN single point with band energies (12 atoms, 256 k-points, bands at 151 k-points): 32 s on 4 vCPUs (AMD EPYC).", "Together these used 31 vCPU-minutes."]}}